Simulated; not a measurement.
{"formula": "CsS3", "space_group": "P-1", "property": "electric field gradients and quadrupole couplings", "method": {"name": "r²SCAN+rVV10", "program": "dft", "known_error": "In our tests on 74 crystals, 83 quadrupole couplings of various elements lay typically 10% from the measured ones, and within 25% four times in five, though small ones can be far off."}, "notes": ["The gradients are for atoms at rest. Vzz is the tensor's principal value of largest size. A coupling is the size of eQVzz/h, for the isotope's tabulated quadrupole moment Q (Stone, IAEA, INDC(NDS)-0833, 2021). A site's number counts its element's sites in the structure's order.", "The remaining notes are on the crystal's structure and ground state.", "A crystal with this formula and space group has been made, but this one began from another, predicted structure, and needn't have the same arrangement of atoms.", "The gap in r²SCAN+rVV10 is typically 20 to 30% too narrow, by our tests."], "caution": "The crystal's structure or ground state is in some doubt; see the notes after the results.", "values": {"sites": {"Cs1": {"Vzz_1e21_V_per_m2": 5.34, "asymmetry": 0.39, "isotope": "133Cs", "quadrupole_coupling_size_MHz": 0.443, "highest_NQR_line_MHz": 0.093}, "Cs2": {"Vzz_1e21_V_per_m2": -6.5, "asymmetry": 0.26, "isotope": "133Cs", "quadrupole_coupling_size_MHz": 0.539, "highest_NQR_line_MHz": 0.115}, "S1": {"Vzz_1e21_V_per_m2": -24.3, "asymmetry": 0.64, "Vzz_axis": "at 87° to its shortest bond (to S)", "isotope": "33S", "quadrupole_coupling_size_MHz": 40.8, "highest_NQR_line_MHz": 21.8}, "S2": {"Vzz_1e21_V_per_m2": -24.6, "asymmetry": 0.66, "Vzz_axis": "at 88° to its shortest bond (to S)", "isotope": "33S", "quadrupole_coupling_size_MHz": 41.3, "highest_NQR_line_MHz": 22.1}, "S3": {"Vzz_1e21_V_per_m2": -23.9, "asymmetry": 0.66, "Vzz_axis": "at 89° to its shortest bond (to S)", "isotope": "33S", "quadrupole_coupling_size_MHz": 40.0, "highest_NQR_line_MHz": 21.4}, "S4": {"Vzz_1e21_V_per_m2": -24.5, "asymmetry": 0.66, "Vzz_axis": "at 89° to its shortest bond (to S)", "isotope": "33S", "quadrupole_coupling_size_MHz": 41.2, "highest_NQR_line_MHz": 22.0}, "S5": {"Vzz_1e21_V_per_m2": 27.4, "asymmetry": 0.17, "Vzz_axis": "towards a neighbouring S", "isotope": "33S", "quadrupole_coupling_size_MHz": 46.0, "highest_NQR_line_MHz": 23.1}, "S6": {"Vzz_1e21_V_per_m2": 28.2, "asymmetry": 0.18, "Vzz_axis": "towards a neighbouring S", "isotope": "33S", "quadrupole_coupling_size_MHz": 47.4, "highest_NQR_line_MHz": 23.8}}}, "structure": {"cell": {"a": 6.061, "b": 8.544, "c": 9.773, "alpha": 88.23, "beta": 91.06, "gamma": 84.38}, "sites": [["Cs", "2i", 0.2247, 0.253, -0.0381], ["Cs", "2i", 0.4622, 0.2733, 0.525], ["S", "2i", 0.1317, 0.6403, 0.7257], ["S", "2i", -0.0143, 0.1418, 0.374], ["S", "2i", 0.0634, 0.538, 0.3214], ["S", "2i", 0.1534, 0.9891, 0.2438], ["S", "2i", 0.2993, 0.5635, 0.1797], ["S", "2i", 0.5225, 0.9656, 0.7607]], "relaxed_in": "r²SCAN+rVV10", "starting_structure": "a calculated one from the Open Quantum Materials Database"}, "ground_state": {"method": "r²SCAN+rVV10", "program": "dft", "energy_above_hull_meV_per_atom": 22, "magnetic_order": "none"}, "notes_on_the_results": {"notes": ["By Löwdin's projections, S2's p orbital along the axis of Vzz holds 1.79 electrons, and the two across it 1.17 each on average; S5's p orbital along the axis of Vzz holds 1.01 electrons, and the two across it 1.74 each on average; S6's p orbital along the axis of Vzz holds 1.00 electrons, and the two across it 1.73 each on average. These counts move charge from anions to cations, so they compare only between sites with like neighbours, and to about 0.03 electron. In our tests such counts followed large changes of a gradient, but not always those of about 10%.", "The remaining notes are on the crystal's structure and ground state.", "The crystal's relaxation moved far from the starting structure.", "The crystal lies 22 meV per atom above another structure of this formula, a measured one (COD 2310719) in space group P-1 too but with its atoms arranged differently."]}, "run_times": {"this_property": ["r²SCAN+rVV10 single point with electric field gradients (16 atoms, 84 k-points): 7 s on 16 vCPUs (AMD EPYC).", "r²SCAN+rVV10 single point (16 atoms, 84 k-points): 9 s on 16 vCPUs (AMD EPYC).", "Together these used 4.3 vCPU-minutes."]}}